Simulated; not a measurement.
{"formula": "LaCu2O4", "space_group": "C2/c", "property": "refractive index and optical absorption", "method": {"name": "r²SCAN by independent particles, moved to HSE06's gap, without excitons, local fields, phonons or spin–orbit coupling", "program": "dft", "known_error": "We have no test on magnets, and in our tests on 54 other crystals with direct gaps over 1.2 eV, it missed the refractive index measured below the gap by 3% on average."}, "notes": ["HSE06 can hold up moments and open a false gap in a compound of more than divalent copper that is really a metal.", "The onsets share the error of HSE06's gap. In our tests on nine magnetic oxides of copper, HSE06's gap was always wider than the measured one, by 1.4 eV on average.", "Coordinates of k are in the reciprocal axes of the conventional cell.", "The remaining notes are on the crystal's structure and ground state.", "r²SCAN can choose the wrong magnetic order, or give one to a crystal that really has none."], "caution": "Some of these results are doubtful; see the notes after them.", "values": {"refractive_index_at_long_wavelengths": 2.6, "electronic_permittivity": 6.74, "refractive_index_at_589_nm": 3.49, "refractive_index_at_589_nm_by_polarisation": {"at 16° from c": 2.98, "at 27° from a": 3.33, "along b": 4.18}, "birefringence_at_long_wavelengths": 0.634, "birefringence_at_589_nm": 1.203, "abbe_number": null, "onset_of_direct_absorption_at_1_per_μm_eV": 1.87, "onset_above_band_gap_eV": 0.06, "onset_of_direct_absorption_at_10_per_μm_eV": 1.91, "direct_absorption_at_589_nm_per_μm": 30, "efficiency_of_an_ideal_solar_cell_0.5_μm_thick_by_direct_absorption_percent": 22.9}, "structure": {"cell": {"a": 8.201, "b": 9.746, "c": 5.843, "beta": 133.87}, "sites": [["La", "4e", 0, 0.3754, 0.25], ["Cu", "4a", 0, 0, 0], ["Cu", "4c", 0.25, 0.25, 0], ["O", "8f", 0.1504, 0.1757, 0.1761], ["O", "8f", 0.2261, 0.4221, 0.1117]], "relaxed_in": "r²SCAN", "starting_structure": "a calculated one from the Materials Project"}, "ground_state": {"method": "r²SCAN", "program": "dft", "energy_above_hull_meV_per_atom": 0, "magnetic_order": "antiferromagnetic", "kind_of_order_is_decided_in_this_method": false}, "notes_on_the_results": {"notes": ["Every transition is moved up by 1.38 eV, which makes the least direct gap 1.87 eV, as in HSE06. The band gap in HSE06 is 1.81 eV, and without phonons nothing is absorbed between the two.", "The transition across r²SCAN's least direct gap, at the zone-boundary point k = (0, 1, 0), is weak: its Kane energy 2|p|²/m is 0.19 eV, as a mean over polarisations. No transition at that point up to 3.0 eV higher has a mean Kane energy of 1 eV. But absorption is strong just above that gap, so the transition across the least direct gap doesn't describe the edge.", "Some polarisation reaches 1 per μm at 1.87 eV, and at 2.05 eV all of them do, a spread of 0.18 eV. The first polarisation lies along b and the last perpendicular to the bc plane, 90° apart.", "Up to 9 eV, the mean ε₂, smoothed, has peaks of 8.9 at 2.2 eV, 7.1 at 4.1 eV and 2.8 at 6.3 eV.", "Light of 589 nm lies above the direct gap, so the index there is the real part of a complex one, which we haven't tested and which can change fast with the wavelength. The mean index doesn't rise from 656 nm to 486, where it is 3.68 and 1.86, so it has no Abbe number.", "Sunlight (AM1.5G) offers 19.5 mA/cm² above the band gap of 1.81 eV, of which a film 500 nm thick on a mirror, with no reflection at its front, absorbs 16.6 by direct transitions. With only the radiative loss of a perfect absorber with that gap, a film's efficiency would be 22.9%. That is as uncertain as the absorption near the edge.", "The shift exceeds the gap that it corrects, so the strength of the absorption near the edge is uncertain. Where that absorption is strong, the index is uncertain too, even at long wavelengths. In a magnet one shift for all transitions is crude, and those within an ion's own shell, which colour many such crystals, are missing. r²SCAN misplaces the f levels of La, so the transitions from or to them are unreliable.", "The remaining notes are on the crystal's structure and ground state.", "The magnetic order is undecided, since the lowest states are too close to rank with confidence.", "Without a U, the gap in r²SCAN of a compound with moments on an open d shell can be several times too narrow."]}, "run_times": {"this_property": ["HSE06 single point with band energies (14 atoms, 48 k-points, bands at 4 k-points, spin-polarised): 43 s on 16 vCPUs (AMD EPYC).", "r²SCAN single point with independent-particle optics, 2 runs (14 atoms, 252 k-points, spin-polarised): 52 s (1 k-point for the optics, 41 empty bands) and 19 min (63 empty bands) on 16 vCPUs (AMD EPYC).", "Together these used 5.4 vCPU-hours."]}}